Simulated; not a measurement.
{"series": "Cu on C's site in different crystals, at a charge of 0, as a scatterer of heat", "what_changes": "the host, in order of its own conductivity", "about": "These values are gathered from the members' own records, and the series may have further members that aren't given here. A pair of members is compared in the methods that have both. The methods disagree on it if two put it in opposite orders, each by more than any stated margin, and it's otherwise too close to tell if one is within that margin. Signs are counted likewise. A percentage is null where the mean size is within the margin. Agreement between methods doesn't show that they're right.", "quantities": [{"quantity": "the thermal resistivity that 1e20 defects per cm³ add at 300 K, in m K/kW", "methods_and_checks": ["Each value is from VASP's force constants in that method, our T-matrix for one defect, and phono3py's Boltzmann equation, with our own sum over the three lowest branches. HSE06 and PBEsol take part of their force constants from r²SCAN, so the three aren't independent. Scattering by free carriers is left out, and for dopants that give them the measured added resistivity is typically four times r²SCAN's. For other impurities r²SCAN's is typically off by a factor of 1.6, either way. Both missed our pass mark of 1.5. Defects nearly always lower the conductivity, so the tally of signs says little here."], "members": [{"member": "4H-SiC", "note": "It's at 2a (0, 0, 0.1874).", "r²SCAN": 3.77, "HSE06": 3.84, "PBEsol": 4.26}, {"member": "3C-SiC", "r²SCAN": 3.16, "HSE06": 3.25, "PBEsol": 3.71}, {"member": "diamond", "r²SCAN": 1.35, "HSE06": 1.25, "PBEsol": 1.33}], "agreement": {"all methods": {"on_each_member's_sign": {"agree": 3, "disagree": 0}, "on_each_pair's_order": {"agree": 3, "disagree": 0}}, "HSE06 against r²SCAN": {"on_each_member's_sign": {"agree": 3, "disagree": 0}, "on_each_pair's_order": {"agree": 3, "disagree": 0}, "mean_difference": 0.02, "mean_absolute_difference_as_percent_of_the_mean_size": 3.1, "mean_absolute_difference_in_changes_between_members_as_percent_of_their_mean_size": 7.9}, "PBEsol against r²SCAN": {"on_each_member's_sign": {"agree": 3, "disagree": 0}, "on_each_pair's_order": {"agree": 3, "disagree": 0}, "mean_difference": 0.34, "mean_absolute_difference_as_percent_of_the_mean_size": 12.8, "mean_absolute_difference_in_changes_between_members_as_percent_of_their_mean_size": 23.6}}}, {"quantity": "the fall in the conductivity, as a mean over directions, at 300 K with 1e20 defects per cm³, in per cent", "methods_and_checks": ["Each value is from VASP's force constants in that method, our T-matrix for one defect, and phono3py's Boltzmann equation, with our own sum over the three lowest branches. HSE06 and PBEsol take part of their force constants from r²SCAN, so the three aren't independent. Scattering by free carriers is left out, and for dopants that give them the measured added resistivity is typically four times r²SCAN's. For other impurities r²SCAN's is typically off by a factor of 1.6, either way. Both missed our pass mark of 1.5. Defects nearly always lower the conductivity, so the tally of signs says little here."], "members": [{"member": "4H-SiC", "note": "It's at 2a (0, 0, 0.1874).", "r²SCAN": 60.8, "HSE06": 63.6, "PBEsol": 63.9}, {"member": "3C-SiC", "r²SCAN": 60.1, "HSE06": 62.7, "PBEsol": 63.2}, {"member": "diamond", "r²SCAN": 75.2, "HSE06": 75.8, "PBEsol": 74.8}], "agreement": {"margin": 1.0, "all methods": {"on_each_member's_sign": {"agree": 3, "disagree": 0}, "on_each_pair's_order": {"agree": 2, "disagree": 0, "too_close_to_tell": 1}}, "HSE06 against r²SCAN": {"on_each_member's_sign": {"agree": 3, "disagree": 0}, "on_each_pair's_order": {"agree": 2, "disagree": 0, "too_close_to_tell": 1}, "mean_difference": 2.0, "mean_absolute_difference_as_percent_of_the_mean_size": 3.1, "mean_absolute_difference_in_changes_between_members_as_percent_of_their_mean_size": 14.6}, "PBEsol against r²SCAN": {"on_each_member's_sign": {"agree": 3, "disagree": 0}, "on_each_pair's_order": {"agree": 2, "disagree": 0, "too_close_to_tell": 1}, "mean_difference": 1.93, "mean_absolute_difference_as_percent_of_the_mean_size": 3.4, "mean_absolute_difference_in_changes_between_members_as_percent_of_their_mean_size": 23.2}}}, {"quantity": "the guest's mean stiffness against being moved alone, as a change in per cent from that of the atom that it replaces", "methods_and_checks": ["Each value is from VASP's force constants in that method, our T-matrix for one defect, and phono3py's Boltzmann equation, with our own sum over the three lowest branches. HSE06 and PBEsol take part of their force constants from r²SCAN, so the three aren't independent. Scattering by free carriers is left out, and for dopants that give them the measured added resistivity is typically four times r²SCAN's. For other impurities r²SCAN's is typically off by a factor of 1.6, either way. Both missed our pass mark of 1.5."], "members": [{"member": "4H-SiC", "note": "It's at 2a (0, 0, 0.1874).", "r²SCAN": -24.0, "HSE06": -30.0, "PBEsol": -27.0}, {"member": "3C-SiC", "r²SCAN": -26.0, "HSE06": -33.0, "PBEsol": -31.0}, {"member": "diamond", "r²SCAN": -31.0, "HSE06": -35.0, "PBEsol": -31.0}], "agreement": {"margin": 2.0, "all methods": {"on_each_member's_sign": {"agree": 3, "disagree": 0}, "on_each_pair's_order": {"agree": 1, "disagree": 0, "too_close_to_tell": 2}}, "HSE06 against r²SCAN": {"on_each_member's_sign": {"agree": 3, "disagree": 0}, "on_each_pair's_order": {"agree": 1, "disagree": 0, "too_close_to_tell": 2}, "mean_difference": -5.67, "mean_absolute_difference_as_percent_of_the_mean_size": 21.0, "mean_absolute_difference_in_changes_between_members_as_percent_of_their_mean_size": 42.9}, "PBEsol against r²SCAN": {"on_each_member's_sign": {"agree": 3, "disagree": 0}, "on_each_pair's_order": {"agree": 1, "disagree": 0, "too_close_to_tell": 2}, "mean_difference": -2.67, "mean_absolute_difference_as_percent_of_the_mean_size": 9.9, "mean_absolute_difference_in_changes_between_members_as_percent_of_their_mean_size": 71.4}}}]}